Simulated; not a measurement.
{"formula": "LaSeCl", "space_group": "Pnma", "property": "Bader charges", "method": {"name": "r²SCAN+rVV10, with Bader's analysis of the density", "program": "our DFT code", "known_error": "In our tests on over 100 crystals, our DFT code's and VASP's mean charges of an element differed by 0.01 e in the median, and by about 0.3 e at most, in perchlorates, where our DFT code's match a calculation with all the electrons."}, "notes": ["A Bader charge is not an oxidation state: in a salt it's usually smaller, and in an alloy it also counts how the atoms share the space.", "Our own script averages the atoms' charges, and gives any maximum of the density on a bond between two like atoms of a non-metal or metalloid to those atoms.", "The remaining notes are on the crystal's structure and ground state.", "The gap in r²SCAN+rVV10 is typically 20 to 30% too narrow, by our tests."], "structure": {"cell": {"a": 7.606, "b": 4.347, "c": 9.101}, "sites": [["La", "4c", 0.2416, 0.25, 0.1312], ["Se", "4c", 0.0411, 0.25, 0.8282], ["Cl", "4c", 0.1345, 0.25, 0.44]], "relaxed_in": "r²SCAN+rVV10", "starting_structure": "a calculated one from the Materials Project"}, "values": {"mean_charges_e": {"La": 1.96, "Se": -1.2, "Cl": -0.76}, "mean_basin_volumes_Å3": {"La": 20.5, "Se": 31.6, "Cl": 23.1}}, "ground_state": {"method": "r²SCAN+rVV10", "program": "our DFT code", "energy_above_hull_meV_per_atom": 0, "magnetic_order": "none"}, "run_times": {"this_property": ["Our DFT code, r²SCAN+rVV10 single point with Bader charges (12 atoms, 120 k-points): 48 s on 4 vCPUs (AMD EPYC)."]}}